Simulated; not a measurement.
{"formula": "Dy2O3", "space_group": "Ia-3", "property": "a dopant's or impurity's charge states, levels and formation energy", "of": {"defect": "Ga on Dy's site", "site": ["Dy", "8a", 0, 0, 0]}, "series": ["Guests on Dy's site in Dy2O3 (Ia-3)", "Ga on Dy's site in different crystals"], "results": {"r²SCAN": {"method": {"name": "r²SCAN supercell at one k-point, searched from several starting structures in PBEsol, corrected for its size, and set against HSE06's band edges, with the energies of the states that are stable or nearly so from a larger supercell of 160 atoms", "program": "VASP 6.6.1 for the supercells and the alignment of the band edges, and our DFT code for the host's permittivities, gap in HSE06 and competing phases, with our own scripts for the search, the relaxations and the size correction", "known_error": "As it's run here, against 16 measured levels of s and p elements on a site (12 in Si or Ge), this method was 0.09 eV off on average, or 7% of the gap (34% at worst), where guessing mid-gap is 31% off. That passed our mark. It gave no value for 2 more. The tests of the method as it's run here weren't blind: the calculation, and our rules for which values count, were refined after results on those cases had been seen, though nothing was fitted to them. Localised holes have come out as much as 0.8 eV too deep, which for Zn in Ga₂O₃ was 108% of the measured depth. Formation energies were checked only for 8 interstitial 3d metals in Si, and were 0.43 eV (16%) from measured ones on average, and mostly too low.", "formation_energies": "They are VASP's, all lowered by 0.22 eV, which is our DFT code's difference from it on single points at a charge of 0, each with its own elements. That is because VASP's PAW files here are lighter. For these runs in our DFT code, VASP's structures were stretched evenly by 0.67% in length, to its own lattice for this crystal."}, "values": {"host_band_gap_in_HSE06_eV": 5.45, "stable_charges": [2, 1, 0, -2], "transition_levels": [{"charges": "+2/+1", "above_valence_band_eV": null, "below_conduction_band_eV": null}, {"charges": "+1/0", "rests_on": "the carrier's orbital in the distorted cell without it, which avoids self-interaction", "above_valence_band_eV": 0.88, "below_conduction_band_eV": 4.57, "kind": "hole localised at the defect"}, {"charges": "0/-2", "above_valence_band_eV": 4.65, "below_conduction_band_eV": 0.8}], "formation_energy_with_fermi_level_at_valence_band_top_eV": {"+2": 0.58, "+1": 0.75, "0": 1.62, "-1": 6.67, "-2": 10.92}, "formation_energy_with_fermi_level_in_mid_gap_eV": 1.62, "growth_for_these_energies": {"favours_the_defect": "most", "chemical_potentials_from_elements_at_0_K_eV": {"Ga": -3.89, "Dy": -7.83}, "in_equilibrium_with": ["solid Dy₃GaO₆ from the Materials Project"]}, "unpaired_electrons_outside_4f_shells": {"+2": 0, "+1": 1, "0": 0, "-2": 0}, "further_charges_may_be_stable": true}, "bader_charges": {"method": "Bader's partition of r²SCAN's density in our DFT code, on VASP's structures and spins, in units of e. They are usually much smaller than formal charges. For these runs in our DFT code, VASP's structures were stretched evenly by 0.67% in length, to its own lattice for this crystal.", "by_the_cell's_charge": {"+2": {"guest": 1.96, "atom_that_it_replaces": 2.17, "nearest_neighbours": [{"element": "O", "count": 6, "mean_charge": -1.19, "in_the_perfect_crystal": -1.44}]}, "0": {"guest": 1.94, "atom_that_it_replaces": 2.17, "nearest_neighbours": [{"element": "O", "count": 6, "mean_charge": -1.41, "in_the_perfect_crystal": -1.44}]}, "−2": {"guest": 0.73, "atom_that_it_replaces": 2.17, "nearest_neighbours": [{"element": "O", "count": 6, "mean_charge": -1.42, "in_the_perfect_crystal": -1.44}]}}}, "second_code": {"method": "Our DFT code repeated the stable states in r²SCAN as single points on VASP's structures and spins, with its own PAW files and its own energies of the elements. It then searched each for a lower electronic state, with the spin free and the atoms held. The structures, the band edges, any change in a larger supercell and any hydrogen-like estimate are taken from the first calculation, so those aren't checked. For these runs in our DFT code, VASP's structures were stretched evenly by 0.67% in length, to its own lattice for this crystal. For a localised carrier only the closed shell at its structure was repeated, since its energy is taken from that.", "levels_above_valence_band": {"(+1/0)": {"VASP_eV": 0.88, "dft_eV": 0.88, "difference_as_percent_of_the_gap": -0.1}, "(0/−2)": {"VASP_eV": 4.65, "dft_eV": 4.62, "difference_as_percent_of_the_gap": -0.5}}, "formation_energy_from_the_elements_in_mid_gap": {"VASP_eV": 5.78, "dft_eV": 5.56, "difference_as_percent": -3.7}, "search_by_charge": {"+2": "It found no state more than 0.05 eV lower.", "0": "It found no state more than 0.05 eV lower.", "−2": "It found no state more than 0.05 eV lower."}}, "g0w0": {"method": "Our DFT code ran G₀W₀ from r²SCAN, without spin–orbit coupling, on the host's own cell, with a k-mesh of 2×2×2, and on the defect's closed shells, with the supercell's 80 sites and one k-point. A closed shell's quasiparticle gives the level with the atoms held, and our own code corrects that for the cell's size, taking its charge as a point. VASP's energy of the relaxation that follows is added where an electron leaves, and subtracted where one arrives. A level that takes several electrons at once is the mean of its steps. These levels weren't converged in the cell's size or checked against measurements, and a d or f level can depend strongly on the functional from which G₀W₀ starts.", "host's_gap_eV": 5.9, "levels": {"(0/−2)": {"r²SCAN's_level_as_percent_of_HSE06's_gap": 85, "G₀W₀'s_level_above_its_valence_band_eV": 4.87, "as_percent_of_its_gap": 83, "steps": [{"from_charge": 0, "to_charge": -1, "G₀W₀'s_level_with_the_atoms_held_eV": 5.94, "r²SCAN's_relaxation_energy_eV": 0.55, "change_in_a_larger_supercell_eV": 0.01}, {"from_charge": -2, "to_charge": -1, "G₀W₀'s_level_with_the_atoms_held_eV": 2.96, "r²SCAN's_relaxation_energy_eV": 1.43, "change_in_a_larger_supercell_eV": -0.05}]}}}}, "HSE06": {"method": {"name": "HSE06 supercell at one k-point, with the atoms relaxed from where r²SCAN left them after a search in PBEsol, and corrected for its size, with r²SCAN's changes of energy in a larger supercell of 160 atoms", "program": "Our DFT code, after the semilocal runs in VASP 6.6.1, with our own scripts for the search, the relaxations and the size correction", "known_error": "As it's run here, against 18 measured levels of s and p elements on a site (13 in Si or Ge), this method was 0.08 eV off on average, or 9% of the gap (36% at worst), and mostly too high, where guessing mid-gap is 32% off. That passed our mark. The tests of the method as it's run here weren't blind: the calculation, and our rules for which values count, were refined after results on those cases had been seen, though nothing was fitted to them. It usually binds a localised hole less deeply than the study in r²SCAN does."}, "values": {"host_band_gap_eV": 5.46, "stable_charges": [2, 0, -2], "further_charges_may_be_stable": true, "transition_levels": [{"charges": "+2/0", "above_valence_band_eV": 0.6, "below_conduction_band_eV": 4.87}, {"charges": "0/-2", "above_valence_band_eV": 4.85, "below_conduction_band_eV": 0.62}]}}, "DD-RSH-CAM": {"method": {"name": "DD-RSH-CAM supercell at one k-point, with the atoms relaxed from where r²SCAN left them after a search in PBEsol, and corrected for its size, with r²SCAN's changes of energy in a larger supercell of 160 atoms", "program": "Our DFT code, after the semilocal runs in VASP 6.6.1, with our own scripts for the search, the relaxations and the size correction", "known_error": "As it's run here, against 16 measured levels of s and p elements on a site (13 in Si or Ge), this method was 0.10 eV off on average, or 10% of the gap (42% at worst), and mostly too high, where guessing mid-gap is 31% off. That passed our mark. It gave no value for 2 more. The tests of the method as it's run here weren't blind: the calculation, and our rules for which values count, were refined after results on those cases had been seen, though nothing was fitted to them. Localised holes have come out over 1 eV too deep, which for Li in MgO is over 150% of the measured depth."}, "values": {"host_band_gap_eV": 6.73, "stable_charges": [2, 0, -2], "further_charges_may_be_stable": true, "transition_levels": [{"charges": "+2/0", "above_valence_band_eV": 1.61, "below_conduction_band_eV": 5.12}, {"charges": "0/-2", "above_valence_band_eV": 6.0, "below_conduction_band_eV": 0.73}]}}}, "formation_energy_from_the_elements_in_mid_gap": {"about": "The guest comes from its element at 0 K, and any atom that it replaces returns to its own, so no compound limits their chemical potentials. The Fermi level is in the middle of HSE06's gap, and each method has its own lowest charge there. The elements have r²SCAN's structures and magnetic orders in each method, but for weak moments and moves worth under 0.05 eV, and any change that r²SCAN found in a larger supercell is added in each. Unless it's noted otherwise, the r²SCAN and rev-vdW-DF2 values are VASP's, shifted by our DFT code's difference from it on single points in r²SCAN. The HSE06 value comes from the same code and supercells as its levels, with no dispersion forces. The rev-vdW-DF2 value comes from single points in VASP on r²SCAN's structures and spins, at each charge within 0.5 eV of the lowest in r²SCAN. HSE06's and rev-vdW-DF2's formation energies haven't been checked against measurements. The shift of VASP's values is 0.22 eV downwards. The 4f electrons of Dy are held in the core, in the metal too, which may move all these values alike by some tenths of an eV.", "r²SCAN": {"program": "VASP, shifted towards our DFT code", "charge": 0, "energy_eV": 5.56}, "HSE06": {"no_value": "It isn't settled in this method."}, "rev-vdW-DF2": {"program": "VASP, shifted towards our DFT code", "charge": 0, "energy_eV": 5.29}, "agreement": {"on_the_sign": "they agree", "spread_eV": 0.27, "spread_as_percent_of_the_mean_size": 5}}, "explaining_quantities": {"about": "These are for the first supercell, and the charges that came out stable, except those whose energy is only an estimate. Each functional relaxes from the last one's structure, and stops once it's predicted to gain under 8 meV more (16 in r²SCAN, after its first step), so distances may be a few hundredths of an Å off its own minimum, or still the last one's. One k-point can split bonds that should be equal, by as much as 6% for a soft centre in a narrow gap, and so a splitting of that size doesn't show a real distortion. A guest's move off its site may be false too. Orbitals are Kohn–Sham ones at the supercell's one k-point, which misses the band edges, and count from that functional's own valence-band top with no correction for the cell's charge, so they aren't transition levels. The nearest atoms needn't all be bonded.", "host_band_edges_on_r²SCAN's_structure_with_the_mean_potentials_aligned": {"r²SCAN": {"valence_band_top_eV": 0.0, "conduction_band_bottom_eV": 4.52}, "HSE06": {"valence_band_top_eV": -0.75, "conduction_band_bottom_eV": 4.7}}, "host_static_permittivity_in_r²SCAN_principal_values": [12.7, 12.7, 12.7], "r²SCAN": {"moments_and_shares": "within VASP's atomic spheres", "nearest_atoms_of_the_replaced_atom_Å": {"O": [2.28, 2.28, 2.28, 2.28, 2.28, 2.28]}, "by_charge": {"+2": {"nearest_atoms_Å": {"O": [1.92, 1.92, 2.04, 2.06, 2.11, 2.24]}, "guest_off_its_site_Å": 0.38, "largest_move_of_a_host_atom_Å": 0.81, "the_cell's_moment_μB": 0, "highest_filled_orbital": {"eV": -0.05, "percent_on_the_guest": 0}, "lowest_empty_orbital": {"eV": 2.98, "percent_on_the_guest": 0}}, "+1": {"nearest_atoms_Å": {"O": [2.0, 2.0, 2.04, 2.1, 2.15, 2.15]}, "guest_off_its_site_Å": 0.16, "largest_move_of_a_host_atom_Å": 0.39, "percent_of_the_trapped_carrier_on_the_guest": 1}, "0": {"no_atom_moved_in_this_functional": true, "nearest_atoms_Å": {"O": [2.1, 2.1, 2.1, 2.12, 2.12, 2.13]}, "guest_off_its_site_Å": 0.01, "largest_move_of_a_host_atom_Å": 0.19, "the_cell's_moment_μB": 0, "highest_filled_orbital": {"eV": 0.0, "percent_on_the_guest": 0}, "lowest_empty_orbital": {"eV": 4.46, "percent_on_the_guest": 18}}, "-2": {"no_atom_moved_in_this_functional": true, "nearest_atoms_Å": {"O": [2.49, 2.52, 2.52, 2.54, 2.54, 2.58]}, "guest_off_its_site_Å": 0.01, "largest_move_of_a_host_atom_Å": 0.3, "the_cell's_moment_μB": 0, "highest_filled_orbital": {"eV": 2.39, "percent_on_the_guest": 44}, "lowest_empty_orbital": {"eV": 5.06, "percent_on_the_guest": 4}}}}, "HSE06": {"moments_and_shares": "Hirshfeld's and Voronoi's, in our DFT code", "nearest_atoms_of_the_replaced_atom_Å": {"O": [2.28, 2.28, 2.28, 2.28, 2.28, 2.28]}, "by_charge": {"+2": {"nearest_atoms_Å": {"O": [2.02, 2.04, 2.08, 2.23]}, "guest_off_its_site_Å": 0.38, "largest_move_of_a_host_atom_Å": 0.85, "the_cell's_moment_μB": 0, "highest_filled_orbital": {"eV": -0.05, "percent_on_the_guest": 0}, "lowest_empty_orbital": {"eV": 4.68, "percent_on_the_guest": 0}}, "0": {"nearest_atoms_Å": {"O": [2.08, 2.08, 2.08, 2.09, 2.1, 2.11]}, "guest_off_its_site_Å": 0.01, "largest_move_of_a_host_atom_Å": 0.22, "the_cell's_moment_μB": 0, "highest_filled_orbital": {"eV": -0.01, "percent_on_the_guest": 0}, "lowest_empty_orbital": {"eV": 5.46, "percent_on_the_guest": 8}}, "-2": {"nearest_atoms_Å": {"O": [2.49, 2.52, 2.52, 2.53, 2.54, 2.57]}, "guest_off_its_site_Å": 0.02, "largest_move_of_a_host_atom_Å": 0.29, "the_cell's_moment_μB": 0, "highest_filled_orbital": {"eV": 2.8, "percent_on_the_guest": 42}, "lowest_empty_orbital": {"eV": 6.02, "percent_on_the_guest": 4}}}}, "DD-RSH-CAM": {"moments_and_shares": "Hirshfeld's and Voronoi's, in our DFT code", "nearest_atoms_of_the_replaced_atom_Å": {"O": [2.28, 2.28, 2.28, 2.28, 2.28, 2.28]}, "by_charge": {"+2": {"nearest_atoms_Å": {"O": [1.88, 1.88, 2.0, 2.03, 2.07, 2.21]}, "guest_off_its_site_Å": 0.38, "largest_move_of_a_host_atom_Å": 0.87, "the_cell's_moment_μB": 0, "highest_filled_orbital": {"eV": -0.05, "percent_on_the_guest": 0}, "lowest_empty_orbital": {"eV": 6.4, "percent_on_the_guest": 1}}, "0": {"nearest_atoms_Å": {"O": [2.06, 2.06, 2.06, 2.07, 2.07, 2.08]}, "guest_off_its_site_Å": 0.01, "largest_move_of_a_host_atom_Å": 0.24, "the_cell's_moment_μB": 0, "highest_filled_orbital": {"eV": 0.03, "percent_on_the_guest": 1}, "lowest_empty_orbital": {"eV": 6.87, "percent_on_the_guest": 5}}, "-2": {"no_atom_moved_in_this_functional": true, "nearest_atoms_Å": {"O": [2.49, 2.52, 2.52, 2.54, 2.54, 2.58]}, "guest_off_its_site_Å": 0.01, "largest_move_of_a_host_atom_Å": 0.3, "the_cell's_moment_μB": 0, "highest_filled_orbital": {"eV": 3.27, "percent_on_the_guest": 45}, "lowest_empty_orbital": {"eV": 7.34, "percent_on_the_guest": 4}}}}}, "structure": {"host": {"relaxed_in": "r²SCAN", "relaxed_by": "VASP 6.6.1", "cell": {"a": 10.599}, "sites": [["Dy", "8a", 0, 0, 0], ["Dy", "24d", 0.2823, 0, 0.25], ["O", "48e", 0.0986, 0.1412, 0.6295]], "starting_structure": "a calculated one from the Materials Project"}, "defect_in_r²SCAN": {"supercell_vectors_Å": [[0.0, 0.0, -10.599], [0.0, 10.599, 0.0], [10.599, 0.0, 0.0]], "the_16_nearest_atoms_from_the_guest_by_charge_Å": {"+2": [["O", -1.11, 0.67, -1.42], ["O", -0.72, 1.2, 1.32], ["O", 1.45, -1.25, 0.71], ["O", 1.54, 1.04, -0.9], ["O", -1.17, -1.5, 0.91], ["O", 1.26, -1.69, -0.78], ["Dy", -2.43, 2.03, 0.01], ["Dy", 0.22, 2.37, -2.29], ["Dy", -2.04, -0.28, 2.64], ["Dy", 2.56, -0.21, -2.55], ["Dy", 0.22, -2.93, 2.2], ["Dy", 0.27, 2.36, 2.98], ["Dy", -2.74, -0.31, -2.65], ["Dy", 2.87, 2.69, 0.03], ["O", -1.25, 3.63, -1.05], ["Dy", -2.41, -3.23, -0.03]], "+1": [["O", -1.22, 0.77, -1.38], ["O", -0.82, 1.28, 1.3], ["O", 1.35, -0.97, 1.18], ["O", 1.45, 1.21, -0.92], ["O", 1.0, -1.5, -1.16], ["O", -1.33, -1.41, 0.91], ["Dy", -2.53, 2.14, 0.02], ["Dy", 0.07, 2.5, -2.27], ["Dy", -2.17, -0.15, 2.61], ["Dy", 2.37, -0.07, -2.58], ["Dy", 0.08, -2.75, 2.22], ["Dy", 2.8, -2.45, -0.02], ["Dy", 0.11, 2.51, 2.97], ["Dy", -2.88, -0.15, -2.64], ["Dy", 2.72, 2.85, 0.02], ["Dy", -2.55, -3.09, -0.02]], "0": [["O", 1.38, 1.3, -0.9], ["O", -0.9, 1.38, 1.3], ["O", 1.3, -0.9, 1.38], ["O", -1.31, 0.9, -1.4], ["O", -1.4, -1.32, 0.9], ["O", 0.91, -1.4, -1.32], ["Dy", -2.25, -0.03, 2.6], ["Dy", -2.61, 2.24, 0.02], ["Dy", 0.02, -2.61, 2.24], ["Dy", -0.03, 2.6, -2.26], ["Dy", 2.24, 0.01, -2.61], ["Dy", 2.6, -2.26, -0.03], ["Dy", 0.02, 2.62, 2.96], ["Dy", 2.97, 0.02, 2.62], ["Dy", 2.63, 2.96, 0.02], ["Dy", -2.97, -0.03, -2.64]], "-2": [["O", -1.19, 1.63, 1.46], ["O", 1.48, -1.21, 1.63], ["O", 1.65, 1.47, -1.22], ["O", -1.65, -1.49, 1.23], ["O", -1.47, 1.23, -1.67], ["O", 1.26, -1.68, -1.5], ["Dy", -2.62, 2.31, -0.04], ["Dy", -2.31, 0.02, 2.63], ["Dy", -0.02, -2.64, 2.31], ["Dy", 0.04, 2.63, -2.32], ["Dy", 2.33, -0.03, -2.64], ["Dy", 2.65, -2.32, 0.02], ["Dy", -0.01, 2.64, 2.98], ["Dy", -2.98, 0.02, -2.65], ["Dy", -2.63, -2.99, 0.01], ["Dy", 3.0, -0.03, 2.64]]}}}, "notes": {"on all the methods": ["Charges from +2 to −2 were calculated, in a supercell of 80 atoms whose images lie 10.6 Å apart. There, at one mean-value k-point, away from Γ, VASP relaxed 106 defect structures with PBEsol, and then, with r²SCAN, the best at each charge that the defect held. A relaxation stops, often at its first step in the second functional, once it is predicted to gain under 4 meV more in the first or 8 meV in the second (16 after its first step), and that gain is counted. One that runs out of steps may have up to 50 meV left. The size correction (after Kumagai and Oba) uses a static permittivity of 12.7. Of the structures in PBEsol, 24 began from random distortions on the reported site, at charges of +2, 0, −1 and −2, and twelve of these came to no usable end. Where PBEsol left other forms near the best there, the lowest few were relaxed in r²SCAN too. Last, five in PBEsol began from the best structure of a nearby charge. That stage, with its finds carried to nearby charges, lowered the first supercell's own state by 0.09 eV at −1. Since the first supercell's size can decide between close structures, two more of them, at charges of +2 and −2, were relaxed in r²SCAN in a larger one too. No clearly lower state came of that. Each of two sites of Dy had its own search through the charges. The numbers here are for the site Dy1, on which the defect costs least in r²SCAN, to within 0.1 eV, in mid-gap.", "The levels on the other site are only for information, and are from r²SCAN's energies in the first supercell, counted from HSE06's valence-band top. On Dy2 it costs as much in mid-gap, and has (+2/+1) unsettled at 0.51 eV; (+1/0) at 1.11 eV; (0/−2) at 4.75 eV.", "An electron that might trap itself beside it wasn't sought.", "This Ga has no valence electron left to give once the defect's charge is 0, so at +2 the further holes are on the host's atoms.", "Only the nearest neighbours are listed, so longer bonds may be left out.", "An element's sites are numbered in the order in which the structure lists them.", "Every value leaves out spin–orbit coupling, which in r²SCAN narrows the host's gap by 0.02 eV (0%).", "The host was relaxed with its symmetry kept. On a coarser k-mesh that both codes took, VASP's gap with the supercell's PAW files differs from our DFT code's in HSE06 by +0.041 eV (+0.7%), and in DD-RSH-CAM by +0.044 eV (+0.7%). The conduction-band bottom is set by our DFT code's gap, so depths below it from VASP's cells would change by as much against VASP's own.", "DD-RSH-CAM's share of exact exchange comes from the electronic permittivity in r²SCAN, and wasn't made self-consistent. Fitted to the screening in the random-phase approximation on r²SCAN's bands, its inverse range is 1.41 Å⁻¹.", "The search can still miss a lower structure. In 91 settled defects of a random sample, twelve further random starting structures at each charge that they held lowered the least energy at some Fermi level by over 0.1 eV in 11, in r²SCAN's first supercell. The median of those falls was 0.4 eV (17% of the gap), and the largest 1.9 eV. Counting unstable charges too, 27 of 424 states fell by over 0.1 eV. This record's values include no such further random structures.", "Our DFT code ran the hybrids, and any G₀W₀, on VASP's lattice, where its own r²SCAN has this crystal under a pressure of 3.3 GPa. ", "At a charge of −1, the stage with random starts replaced the search's earlier state, for a gain of under 0.5 eV. That earlier state didn't go on to any larger supercell or hybrid, where it could be the lower. ", "To scale any error here, 0.1 eV is 1.8% of this crystal's gap in HSE06. The tests and other runs of ours that the methods' notes cite mostly used earlier builds of the programs."], "on r²SCAN": ["Aligned by the mean electrostatic potential, HSE06's valence-band top lies 0.75 eV below r²SCAN's, and its conduction-band bottom 0.18 eV above r²SCAN's, whose gap is 4.52 eV with the supercell's settings. The 4f electrons of Dy are held in the core, so any band edge, level or trapping that they would bring is left out. Unless it is said below, a deep level stays put while those edges move, so its depth changes by that edge's shift.", "With r²SCAN, VASP also relaxed the states that are stable or nearly so in a larger supercell, of 160 atoms whose images lie 15.0 Å apart, and corrected them likewise. That changed their energies by −0.01 eV at +2, −0.03 eV at +1 with the hole trapped, 0.00 eV at 0, +0.01 eV at −1 and −0.04 eV at −2. The results include those changes, while the structures and the relaxation that follows a capture are the first cell's. Any other charge takes the change of the nearest one that was repeated without a trapped carrier. Counting from the valence-band top, the first cell alone gave (+2/+1) unsettled at 0.18 eV; (+1/0) at 0.85 eV; (0/−2) at 4.67 eV.", "The level (+2/+1) isn't settled, since if the localised hole comes out too deep, it comes out too near the valence band. The crossing (+2/0) doesn't depend on that, and lies 0.52 eV above the valence-band top. At the level (+1/0) the hole is localised on a pair of O that were 2.78 Å apart. Its energy is taken from the orbital that it empties, in the distorted cell with that orbital filled, since r²SCAN would spread it out, and moves with the valence-band top from r²SCAN to HSE06. The level (0/−2) takes more than one electron at once (negative U), and there the charge −1 lies 0.40 eV higher.", "At a charge of 0, it has 6 O at 2.10 to 2.13 Å, where Dy had 6 O at 2.28 Å. At a charge of +2, it has 6 O at 1.92 to 2.24 Å, where Dy had 6 O at 2.28 Å, and lies 0.4 Å off the site, and one O atom has moved 0.8 Å towards the defect's site, and two O have formed a bond of 1.56 Å. At a charge of −2, it has 6 O at 2.49 to 2.58 Å, where Dy had 6 O at 2.28 Å. At a charge of +1 the defect has the localised hole. It is shared by two O, which close from 2.78 to 2.42 Å and hold 39% of its orbital each.", "Of that relaxation, 0.32 eV is the correction for the cell's size, mostly for the ions' polarisation beyond it. The motion and its forces are only those within the cell. By the forces that set off that motion, the phonons' mean energy is 40 meV, and so the Huang–Rhys factor is 36. That makes the band 0.56 eV wide at half its height in the cold, and 0.70 eV at 300 K. The two states' parabolas cross 1.4 eV up, which is the classical barrier to capture without light. Any error in HSE06's gap passes into these energies. That isn't among the levels above, since the state at a charge of −1 misses being stable by 0.40 eV where it comes nearest. In that state, with one unpaired electron and 52% of the atoms' spin on one Ga, it has 3 O at 2.08 Å, where Dy had 6 O at 2.28 Å (of which 3 O are now 2.56 to 2.64 Å away), and lies 0.3 Å off the site. Stiff modes rule the phonons' mean energy, so the Huang–Rhys factor is a lower bound. The hole is taken from its band's edge, though by this method it first traps itself in this crystal, by 0.48 eV, which would lower the zero-phonon line by as much. In our tests of an earlier version of this method in GaN, emission peaks were 0.15 to 0.9 eV too low, or 4 to 26% of its gap.", "By this method a hole also traps itself in the perfect crystal, by 0.48 eV, so no more than the rest of its depth binds it to the defect.", "These numbers aren't settled, and are only for information. Counted from the valence-band top, the runs put the level (+2/+1) at 0.17 eV.", "O₂ is taken as no richer than at 1000 K and 1 bar, and all else is at 0 K.", "HSE06 often makes so wide a gap too narrow, by a few tenths of an eV or, in the widest, by over 2 eV, so levels may lie further from one edge or both than is given, and one just inside the true gap may be missed. The edges' error also passes into the formation energies of charged states, and of those with a shallow or localised carrier.", "The search didn't go past a charge of +2, at which two O are bonded to each other. Such a state can often take a further hole, so a higher charge may be stable.", "At a charge of +2, some of the holes are in a bond between the host's own O atoms. In r²SCAN the lowest such bond that we found in the perfect crystal, calculated likewise, has its own level (+2/0) 0.33 eV above the valence-band top.", "The chemical potentials rest on energies at 0 K in r²SCAN, by our DFT code, of the elements, the host and any competing phases, each relaxed within its symmetry and searched for lower magnetic states in small cells. Those phases were picked from lists of known and predicted crystals by earlier calculations and learned potentials' estimates, so one may have been missed. Unmeasured cells that seem to be only the host with a little of the guest weren't counted.", "The formation energy depends only on the difference between the two chemical potentials, and other pairs may give the same.", "In our DFT code's runs too the 4f electrons of Dy were held in the core, which can put a potential that is counted from the metal some tenths of an eV off.", "Between the charges +2 and 0 this Ga's Bader charge changes by only 0.02 e, so the carriers that make that difference probably lie mostly on the host's atoms."], "on HSE06": ["Our DFT code then relaxed the perfect cell and five of the defect's structures in HSE06, on the same lattice. The perfect cell's atoms hardly moved. The valence-band top and the gap of 5.46 eV are HSE06's by our DFT code for the crystal's own cell, whose atoms were relaxed likewise, but on a k-mesh and with its symmetry kept. That widened the gap by 0.01 eV. The 4f electrons of Dy are held in the core, so any band edge, level or trapping that they would bring is left out.", "At each structure's end our DFT code searched for a lower electronic state, with the net spin free. The atoms were held in that search, so it can miss a state that is lower only once they have moved. For the states that count it found none more than 0.03 eV lower.", "With r²SCAN, VASP also relaxed the states that are stable or nearly so in a larger supercell, of 160 atoms whose images lie 15.0 Å apart, and corrected them likewise. That changed their energies by −0.01 eV at +2, −0.03 eV at +1, 0.00 eV at 0, +0.01 eV at −1 and −0.04 eV at −2. HSE06 wasn't run in that cell, and its energies at those charges are given the same changes. Any other charge takes the change of the nearest one that was repeated without a trapped carrier. Where its own hole is spread and not trapped, that state takes the change of the one without it.", "As the Fermi level rises through the gap, the defect's charge goes from +2 to 0, then −2. (+2/0) lies 0.60 eV above the valence-band top and 4.87 eV below the conduction-band bottom. It takes more than one electron at once, but there the charge +1 lies 0.05 eV higher, so near that a negative U isn't shown. (0/−2) lies 4.85 eV above the valence-band top and 0.62 eV below the conduction-band bottom. It takes more than one electron at once (negative U), and there the charge −1 lies 0.47 eV higher.", "Counting from the valence-band top, the study from r²SCAN's energies, in HSE06's gap of 5.45 eV on r²SCAN's structure, has (+2/+1) unsettled at 0.17 eV; (+1/0) at 0.88 eV; (0/−2) at 4.65 eV. That study's energy at a charge of +1 isn't plain r²SCAN's, whose self-interaction tends to spread a carrier. The trapped hole's energy is taken from its orbital, as calculated in the same structure without that carrier.", "At a charge of 0, it has 6 O at 2.09 Å, where Dy had 6 O at 2.28 Å. At a charge of −2, it has 6 O at 2.49 to 2.57 Å, where Dy had 6 O at 2.28 Å.", "The defect's own relaxation in HSE06 gained 0.05 eV at +2, 0.02 eV at +1, 0.04 eV at 0, 0.02 eV at −1 and 0.00 eV at −2. With self-interaction taken out, the study in r²SCAN traps a hole 0.88 eV from the valence-band top, at a charge of +1. Methods can differ by half an eV or more on such a carrier, even on one structure.", "The following capture's numbers are only for information, and aren't settled, since one of its two states isn't counted as stable. At a charge of −2 the defect can capture a hole from the valence-band top, which frees 4.37 eV. The atoms then move, by 3.8 amu^½ Å in mass-weighted distance, and give 1.61 eV to phonons, so the emission peaks at 2.76 eV. Of that relaxation, 0.32 eV is the correction for the cell's size, mostly for the ions' polarisation beyond it. The motion and its forces are only those within the cell. By the forces that set off that motion, the phonons' mean energy is 41 meV, and so the Huang–Rhys factor is 40. That makes the band 0.60 eV wide at half its height in the cold, and 0.74 eV at 300 K. The two states' parabolas cross 1.2 eV up, which is the classical barrier to capture without light. Any error in HSE06's gap passes into these energies. This capture is at the level (−1/−2), 4.37 eV above the valence-band top and 1.09 eV below the conduction-band bottom. That isn't among the levels above, since the state at a charge of −1 misses being stable by 0.47 eV where it comes nearest. In that state, with one unpaired electron and 44% of the atoms' spin on one Ga, it has 3 O at 2.06 Å, where Dy had 6 O at 2.28 Å (of which 3 O are now 2.56 to 2.63 Å away), and lies 0.3 Å off the site.", "In the study in r²SCAN, the last hole at a charge of +2 is bound hardly more deeply, if at all, than one that traps itself in the perfect crystal, which gains 0.48 eV with its self-interaction avoided. So it may belong or pass to the host, and that charge may not be stable. HSE06 often makes so wide a gap too narrow, by a few tenths of an eV or, in the widest, by over 2 eV, so levels may lie further from one edge or both than is given, and one just inside the true gap may be missed.", "At a charge of +2, some of the holes are in a bond between the host's own O atoms. In HSE06 the lowest such bond that we found in the perfect crystal, calculated likewise, has its own level (+2/0) 0.40 eV above the valence-band top. To move two of the defect's holes into one far away would cost 0.39 eV at +2."], "on DD-RSH-CAM": ["Our DFT code then relaxed the perfect cell and five of the defect's structures in DD-RSH-CAM, on the same lattice. The perfect cell's atoms hardly moved. The valence-band top and the gap of 6.73 eV are DD-RSH-CAM's by our DFT code for the crystal's own cell, whose atoms were relaxed likewise, but on a k-mesh and with its symmetry kept. That narrowed the gap by 0.01 eV. The 4f electrons of Dy are held in the core, so any band edge, level or trapping that they would bring is left out. DD-RSH-CAM's share of exact exchange falls from 100% at short range to 25% at long range, which is the inverse of the crystal's electronic permittivity, and is half way between at 0.3 Å.", "At each structure's end our DFT code searched for a lower electronic state, with the net spin free. The atoms were held in that search, so it can miss a state that is lower only once they have moved. For the states that count it found none more than 0.03 eV lower.", "With r²SCAN, VASP also relaxed the states that are stable or nearly so in a larger supercell, of 160 atoms whose images lie 15.0 Å apart, and corrected them likewise. That changed their energies by −0.01 eV at +2, −0.03 eV at +1, 0.00 eV at 0, +0.01 eV at −1 and −0.04 eV at −2. DD-RSH-CAM wasn't run in that cell, and its energies at those charges are given the same changes. Any other charge takes the change of the nearest one that was repeated without a trapped carrier. Where its own hole is spread and not trapped, that state takes the change of the one without it.", "As the Fermi level rises through the gap, the defect's charge goes from +2 to 0, then −2. (+2/0) lies 1.61 eV above the valence-band top and 5.12 eV below the conduction-band bottom. It takes more than one electron at once, but there the charge +1 lies 0.03 eV higher, so near that a negative U isn't shown. (0/−2) lies 6.00 eV above the valence-band top and 0.73 eV below the conduction-band bottom. It takes more than one electron at once (negative U), and there the charge −1 lies 0.43 eV higher.", "Counting from the valence-band top, the study from r²SCAN's energies, in HSE06's gap of 5.5 eV, has (+2/+1) unsettled at 0.17 eV; (+1/0) at 0.88 eV; (0/−2) at 4.65 eV. That puts (+1/0) 4.57 eV and (0/−2) 0.80 eV below HSE06's conduction-band bottom. That study's energy at a charge of +1 isn't plain r²SCAN's, whose self-interaction tends to spread a carrier. The trapped hole's energy is taken from its orbital, as calculated in the same structure without that carrier.", "At a charge of 0, it has 6 O at 2.07 Å, where Dy had 6 O at 2.28 Å. At a charge of +2, it has 6 O at 1.88 to 2.21 Å, where Dy had 6 O at 2.28 Å, and lies 0.4 Å off the site, and one O atom has moved 0.9 Å towards the defect's site, and two O have formed a bond of 1.50 Å. At a charge of −2, it has 6 O at 2.49 to 2.58 Å, where Dy had 6 O at 2.28 Å.", "The defect's own relaxation in DD-RSH-CAM gained 0.11 eV at +2, 0.05 eV at +1, 0.07 eV at 0, 0.08 eV at −1 and 0.00 eV at −2. With self-interaction taken out, the study in r²SCAN traps a hole 0.88 eV from the valence-band top, at a charge of +1. Methods can differ by half an eV or more on such a carrier, even on one structure.", "The following capture's numbers are only for information, and aren't settled, since one of its two states isn't counted as stable. At a charge of +2 the defect can capture an electron from the conduction-band bottom, which frees 5.09 eV. The atoms then move, by 4.5 amu^½ Å in mass-weighted distance, and give 4.12 eV to phonons, so the emission peaks at 0.97 eV. Of that relaxation, 0.30 eV is the correction for the cell's size, mostly for the ions' polarisation beyond it. The motion and its forces are only those within the cell. By the forces that set off that motion, the phonons' mean energy is 39 meV, and so the Huang–Rhys factor is 105. That makes the band 0.95 eV wide at half its height in the cold, and 1.18 eV at 300 K. The two states' parabolas cross 0.06 eV up, which is the classical barrier to capture without light. Any error in DD-RSH-CAM's gap passes into these energies. This capture is at the level (+2/+1), 1.64 eV above the valence-band top and 5.09 eV below the conduction-band bottom. That isn't among the levels above, since the state at a charge of +1 misses being stable by 0.03 eV where it comes nearest. In that state, with one unpaired electron and 90% of the atoms' spin on two O, it has 6 O at 1.95 to 2.13 Å, where Dy had 6 O at 2.28 Å.", "In the study in r²SCAN, the last hole at a charge of +2 is bound hardly more deeply, if at all, than one that traps itself in the perfect crystal, which gains 0.48 eV with its self-interaction avoided. So it may belong or pass to the host, and that charge may not be stable. In our tests on oxides of Zn, Cd or main-group metals, DD-RSH-CAM's gap was usually wider than the measured one, in nine of them by 0.7 eV on average. So this gap may be too wide, and levels may lie nearer one edge or both than is given.", "At a charge of +2, some of the holes are in a bond between the host's own O atoms. In DD-RSH-CAM the lowest such bond that we found in the perfect crystal, calculated likewise, has its own level (+2/0) 1.36 eV above the valence-band top. To move two of the defect's holes into one far away would cost 0.49 eV at +2."]}, "run_times": ["HSE06 single point, with a search for lower states, in our DFT code, 2 runs (80 atoms): 390 to 524 s each on 8 vCPUs (AMD EPYC).", "HSE06 relaxation, with a search for lower states, in our DFT code, 6 runs (80 atoms): 262 to 1,235 s each on 8 vCPUs (AMD EPYC, Intel Xeon).", "HSE06 band edges of the host in our DFT code (40 atoms): 62 s on 16 vCPUs (AMD EPYC).", "HSE06 relaxation of the host's own cell in our DFT code (40 atoms): 125 s on 8 vCPUs (AMD EPYC).", "HSE06 band edges of the host in our DFT code (40 atoms): 200 s on 8 vCPUs (Intel Xeon).", "DD-RSH-CAM single point, with a search for lower states, in our DFT code, 2 runs (80 atoms): 574 to 2,508 s each on 8 vCPUs (AMD EPYC, Intel Xeon).", "DD-RSH-CAM relaxation, with a search for lower states, in our DFT code, 6 runs (80 atoms): 232 to 7,107 s each on 8 vCPUs (AMD EPYC, Intel Xeon).", "DD-RSH-CAM band edges of the host in our DFT code (40 atoms): 78 s on 16 vCPUs (AMD EPYC).", "DD-RSH-CAM relaxation of the host's own cell in our DFT code (40 atoms): 244 s on 8 vCPUs (AMD EPYC).", "DD-RSH-CAM band edges of the host in our DFT code (40 atoms): 572 s on 8 vCPUs (Intel Xeon).", "HSE06 single point of a reference in our DFT code, 2 runs (2 to 4 atoms): 31 to 37 s each on 8 vCPUs (AMD EPYC).", "r²SCAN single point, with a search for lower states, in our DFT code, 5 runs (80 atoms): 59 to 317 s each on 8 vCPUs (AMD EPYC, Intel Xeon).", "r²SCAN single point of a reference in our DFT code, 2 runs (2 to 4 atoms): 4 s each on 8 vCPUs (AMD EPYC).", "G₀W₀ of the host in our DFT code (40 atoms): 27 s on 16 vCPUs (Intel Xeon).", "G₀W₀ of a doped supercell in our DFT code, 2 runs (80 atoms): 96 to 108 s each on 16 vCPUs (AMD EPYC)."]}